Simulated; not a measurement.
{"material": "amorphous SiO₂/largely crystalline HfO₂ with an oxide layer of 75% Ba and 25% Dy", "family": "dipole layers between amorphous silica and largely crystalline hafnia", "design": {"dopant": "Ba", "codopant": "Dy", "share": 25}, "added_cations_1e14_per_cm2": {"Ba": 5.44, "Dy": 1.81}, "method": "Learned potentials made this structure. NEP89 quenched the two films, and PET-MAD relaxed them, and then, with every mass set to 25 u, melted the middle of the stack at 5000 K, held it at 3200 K for 4.5 ps, cooled it to 1400 K in 9 ps and then to 100 K, and relaxed it. r²SCAN in our DFT code at 500 eV (PAW, Γ point, dipole correction) then relaxed it for up to 12 steps, towards 0.12 eV/Å. Atoms tagged 0 stayed where the potentials put them, and those tagged 2 moved as one body. The undoped stacks' and crystalline oxides' values were calculated beforehand in our DFT code, with the same PAW files. A threshold shift is the vacuum step of a blank, which is the same stack with a layer of HfO₂, less this stack's. The learned potential is poor for open 4f shells, so it melted Y in place of Dy, and only the DFT relaxation tells the two apart. There Dy is trivalent, with its 4f electrons held in the core, so their levels are left out of the gap.", "check_against_measurements": "This method missed its check: for six elements, differences between mean shifts were 0.32 V off, where 0.25 was allowed and predicting no change gives 0.44. That supports a large change's direction, and not its size. The other quantities are unchecked. No measured shift was compared for Ba. Measured with Dy alone, in other stacks: about −0.25 V from a 1 nm cap, of which an unknown share reached the interface (Van Elshocht et al., Journal of Vacuum Science and Technology B 27, 209, 2009).", "limits": "There is no silicon channel, gate metal or fixed charge, and the layer was put at the interface by hand. The potentials have no explicit long-range electrostatics. PET-MAD's energies favour large dipoles more than r²SCAN's do, so it probably exaggerates differences between layers. The slab's free faces can set its gap. The melt's height is fixed by an assumed volume for each oxide, which the added thickness mostly repeats.", "note": "This is one small glass. Its step scatters from glass to glass by 0.6 to 1.2 V, depending on the layer, so only the mean of many is a prediction. A state's shares are as our DFT code divides it among the atoms, and another division would give other shares.", "caution": "Some of these results are doubtful; see the notes after them.", "zero_of_the_shifts": "The blank only adds HfO₂ to HfO₂, which should shift nothing, yet its vacuum step lies 0.26 ± 0.05 V from that of the stack with no layer, for an unknown cause. So the zero of these shifts is unsure by about that much, and those from the blank were mostly more negative than the measured ones.", "threshold_shift_of_all_cells_V": {"mean": -1.202, "standard_error": 0.08, "cells": 128, "mean_from_the_stack_with_no_layer": -0.937}, "r2SCAN": {"vacuum_step_hafnia_less_silica_eV": 1.009, "slab_gap_eV": 2.323, "highest_filled_state_shares": {"Si": 0.0, "O": 0.96, "Hf": 0.04, "Ba": 0.0, "Dy": 0.0}, "lowest_empty_state_shares": {"Si": 0.38, "O": 0.58, "Hf": 0.0, "Ba": 0.04, "Dy": 0.0}, "threshold_shift_V": -3.091, "largest_force_left_eV_per_angstrom": 0.067, "dopants": {"Ba": {"effective_coordination_number": 5.14, "oxygen_bond_angstrom": 2.685, "share_of_its_oxygens_on_Si": 0.54, "share_of_its_oxygens_on_Hf": 0.46}, "Dy": {"effective_coordination_number": 5.6, "oxygen_bond_angstrom": 2.31, "share_of_its_oxygens_on_Si": 0.45, "share_of_its_oxygens_on_Hf": 0.64}}, "Si_O_Si_bridges": 42, "oxygens_on_one_Si": 12, "O_O_bonds": 0}, "structure_from_the_learned_potentials": {"cell_angstrom": [10.5, 10.5, 30.0], "elements": "Si Si Si O O Si O Si O O O O O Si O Si O Si O O O Si O O Si O O O O O Si Si Si O Si Si O Si O O O O Si O Si O O O O O Si Si O O O Si Si O O O Si O O Si O O O O O O O O Hf O O O Hf O O O O O O O O O O O Hf Hf O O O O Hf O Hf Hf Hf Hf Hf O O O O Hf O Hf O Hf Hf O O O O Hf O O Hf O Hf Hf Hf O O Hf Hf O Hf Hf O O O O Hf O O O O O O O O O Ba O Ba Ba O O Dy O O Ba Ba O Ba O O Dy O", "tags": "10000010011110101010001000001111110011000001101000111111111011110110100012221221221222211111122111212121121212221121112221122111221221211122122111111111111111111", "positions_angstrom": [[6.638, 5.054, 14.4], [4.351, 6.326, 9.024], [2.448, 8.462, 8.175], [2.838, 4.144, 6.335], [7.627, 9.33, 5.478], [5.653, 1.527, 7.925], [5.365, 0.594, 9.193], [7.677, 0.293, 6.172], [6.146, 0.677, 6.605], [0.242, 3.187, 13.168], [1.849, 5.358, 12.814], [5.804, 6.391, 14.54], [8.962, 7.214, 15.885], [7.079, 5.138, 6.278], [0.516, 10.409, 11.439], [1.261, 4.443, 6.585], [3.086, 5.863, 10.114], [0.442, 7.311, 6.526], [4.813, 9.287, 10.932], [1.574, 8.473, 6.792], [0.241, 3.421, 5.784], [9.214, 2.897, 6.1], [10.217, 4.819, 15.54], [8.537, 1.519, 5.441], [8.112, 7.9, 6.108], [5.745, 7.101, 8.866], [7.882, 7.853, 7.729], [10.353, 6.924, 7.977], [1.385, 3.86, 10.727], [9.378, 0.773, 9.712], [9.857, 7.128, 9.534], [10.492, 9.92, 9.995], [9.413, 6.074, 14.863], [0.498, 6.242, 10.251], [7.291, 6.694, 8.718], [4.309, 4.074, 7.014], [10.272, 6.771, 13.633], [1.336, 6.859, 13.282], [3.362, 9.729, 8.523], [4.557, 2.524, 7.326], [8.149, 4.062, 5.716], [8.451, 0.153, 7.59], [8.473, 1.536, 8.458], [9.478, 8.638, 10.132], [4.133, 10.269, 9.875], [7.405, 5.312, 7.869], [1.171, 9.084, 9.193], [3.285, 7.091, 8.09], [7.002, 2.208, 8.528], [9.685, 7.836, 5.673], [5.45, 0.674, 16.057], [1.47, 3.805, 12.368], [8.353, 6.514, 9.901], [5.912, 3.989, 13.356], [0.508, 9.963, 14.111], [1.274, 9.775, 12.762], [3.397, 1.376, 12.144], [7.476, 1.839, 13.375], [2.751, 0.082, 12.923], [4.376, 4.826, 8.448], [5.966, 2.376, 13.554], [8.211, 5.3, 13.957], [5.025, 1.52, 12.469], [1.57, 5.1, 9.712], [0.984, 4.418, 8.205], [3.25, 0.971, 10.574], [5.317, 2.025, 15.015], [9.368, 2.627, 7.698], [1.612, 8.19, 12.305], [7.318, 6.586, 5.543], [1.026, 5.926, 5.947], [5.529, 4.662, 6.088], [1.105, 10.029, 20.289], [3.773, 6.376, 22.736], [6.26, 1.13, 24.495], [3.773, 9.876, 22.738], [6.619, 2.806, 20.468], [6.302, 6.376, 22.538], [1.055, 6.372, 22.56], [5.163, 4.648, 20.884], [6.259, 4.627, 24.493], [3.461, 1.122, 24.556], [5.161, 1.068, 20.901], [8.7, 8.124, 24.559], [1.015, 4.623, 24.516], [6.26, 8.132, 24.488], [9.029, 2.869, 22.744], [10.384, 6.384, 18.903], [3.801, 1.056, 19.235], [3.8, 7.994, 18.983], [5.149, 8.068, 20.874], [5.165, 2.785, 19.074], [4.908, 9.791, 18.983], [6.302, 9.883, 22.535], [2.312, 6.373, 24.139], [2.358, 4.56, 20.743], [1.266, 6.357, 20.428], [9.107, 4.674, 19.214], [10.147, 1.121, 23.039], [6.456, 9.815, 20.348], [7.553, 9.874, 24.123], [2.28, 8.242, 20.287], [1.056, 9.874, 22.558], [2.625, 6.146, 18.888], [3.362, 8.019, 17.099], [2.311, 2.872, 24.139], [2.234, 7.273, 14.546], [10.144, 4.621, 23.041], [10.196, 9.712, 18.748], [7.553, 6.374, 24.126], [2.312, 9.873, 24.14], [9.029, 9.872, 22.742], [7.867, 6.405, 18.846], [10.373, 8.13, 20.915], [6.304, 2.872, 22.536], [1.165, 2.822, 20.418], [6.797, 1.17, 16.87], [5.154, 6.389, 18.908], [7.552, 2.87, 24.125], [3.46, 8.123, 24.555], [4.891, 4.626, 23.02], [5.929, 3.118, 17.146], [6.493, 6.386, 20.451], [1.057, 2.867, 22.557], [3.775, 2.874, 22.74], [9.05, 8.08, 19.358], [3.852, 4.557, 19.308], [4.323, 4.307, 17.199], [4.89, 8.127, 23.017], [4.892, 1.126, 23.019], [7.633, 9.412, 18.613], [1.016, 8.125, 24.516], [8.699, 4.62, 24.557], [10.308, 3.016, 18.825], [10.145, 8.124, 23.041], [10.348, 4.653, 20.876], [7.6, 1.109, 20.16], [2.61, 2.873, 18.856], [1.016, 1.125, 24.516], [8.702, 1.12, 24.558], [10.409, 1.138, 20.874], [9.03, 6.373, 22.747], [3.459, 4.625, 24.554], [2.429, 1.123, 20.737], [4.368, 8.278, 13.51], [7.592, 3.316, 18.412], [1.706, 2.096, 16.62], [6.517, 7.702, 16.75], [9.757, 1.634, 16.254], [2.193, 10.476, 18.514], [8.755, 1.09, 18.202], [7.668, 8.117, 20.812], [4.276, 1.237, 17.056], [0.871, 8.965, 16.387], [7.256, 0.034, 11.498], [7.706, 4.569, 20.671], [2.355, 5.704, 16.412], [5.494, 9.797, 15.288], [6.953, 4.171, 15.756], [9.181, 2.968, 14.675], [2.759, 2.781, 12.61]]}, "structure_after_r2SCAN": {"cell_angstrom": [10.5, 10.5, 30.0], "elements": "Si Si Si O O Si O Si O O O O O Si O Si O Si O O O Si O O Si O O O O O Si Si Si O Si Si O Si O O O O Si O Si O O O O O Si Si O O O Si Si O O O Si O O Si O O O O O O O O Hf O O O Hf O O O O O O O O O O O Hf Hf O O O O Hf O Hf Hf Hf Hf Hf O O O O Hf O Hf O Hf Hf O O O O Hf O O Hf O Hf Hf Hf O O Hf Hf O Hf Hf O O O O Hf O O O O O O O O O Ba O Ba Ba O O Dy O O Ba Ba O Ba O O Dy O", "tags": "10000010011110101010001000001111110011000001101000111111111011110110100012221221221222211111122111212121121212221121112221122111221221211122122111111111111111111", "positions_angstrom": [[6.452, 4.866, 14.199], [4.351, 6.326, 9.024], [2.448, 8.462, 8.175], [2.838, 4.144, 6.335], [7.627, 9.33, 5.478], [5.653, 1.527, 7.925], [5.339, 0.606, 9.188], [7.677, 0.293, 6.172], [6.146, 0.677, 6.605], [0.139, 3.015, 13.011], [1.714, 5.236, 12.73], [5.439, 6.05, 14.484], [8.77, 7.152, 15.587], [7.079, 5.138, 6.278], [0.432, 10.367, 11.474], [1.261, 4.443, 6.585], [3.084, 5.861, 10.112], [0.442, 7.311, 6.526], [4.767, 9.211, 10.878], [1.574, 8.473, 6.792], [0.241, 3.421, 5.784], [9.214, 2.897, 6.1], [9.977, 4.755, 15.207], [8.537, 1.519, 5.441], [8.112, 7.9, 6.108], [5.745, 7.101, 8.866], [7.882, 7.853, 7.729], [10.353, 6.924, 7.977], [1.386, 3.777, 10.644], [9.396, 0.765, 9.681], [9.861, 7.113, 9.537], [10.469, 9.92, 9.998], [9.179, 6.012, 14.555], [0.498, 6.21, 10.241], [7.291, 6.694, 8.718], [4.309, 4.074, 7.014], [10.048, 6.681, 13.297], [1.136, 6.751, 13.111], [3.362, 9.729, 8.523], [4.557, 2.524, 7.326], [8.149, 4.062, 5.716], [8.451, 0.153, 7.59], [8.473, 1.536, 8.458], [9.467, 8.622, 10.107], [4.123, 10.257, 9.863], [7.405, 5.312, 7.869], [1.159, 9.095, 9.184], [3.285, 7.091, 8.09], [7.002, 2.208, 8.528], [9.685, 7.836, 5.673], [5.304, 0.356, 15.757], [1.381, 3.672, 12.287], [8.355, 6.496, 9.891], [5.765, 3.805, 13.128], [0.538, 9.816, 14.153], [1.216, 9.673, 12.753], [3.314, 1.27, 12.094], [7.386, 1.698, 13.211], [2.694, -0.029, 12.871], [4.376, 4.826, 8.448], [5.874, 2.213, 13.396], [7.913, 5.364, 13.652], [4.942, 1.362, 12.334], [1.578, 5.074, 9.716], [0.984, 4.418, 8.205], [3.15, 0.899, 10.521], [5.235, 1.83, 14.852], [9.368, 2.627, 7.698], [1.499, 8.111, 12.188], [7.318, 6.586, 5.543], [1.026, 5.926, 5.947], [5.529, 4.662, 6.088], [0.938, 9.586, 20.014], [3.586, 5.924, 22.429], [6.073, 0.678, 24.188], [3.586, 9.424, 22.431], [6.424, 2.392, 20.186], [6.115, 5.925, 22.231], [0.868, 5.92, 22.252], [4.988, 4.163, 20.559], [6.072, 4.176, 24.186], [3.274, 0.67, 24.249], [4.98, 0.639, 20.576], [8.513, 7.672, 24.252], [0.828, 4.171, 24.208], [6.073, 7.681, 24.181], [8.842, 2.417, 22.437], [10.214, 5.973, 18.608], [3.638, 0.605, 18.889], [3.673, 7.515, 18.719], [4.961, 7.618, 20.55], [5.031, 2.315, 18.704], [4.754, 9.34, 18.683], [6.115, 9.431, 22.227], [2.125, 5.922, 23.832], [2.206, 4.123, 20.408], [1.106, 5.912, 20.111], [8.966, 4.264, 18.95], [9.96, 0.669, 22.732], [6.278, 9.406, 20.068], [7.366, 9.422, 23.816], [2.103, 7.78, 19.953], [0.87, 9.422, 22.251], [2.451, 5.692, 18.506], [3.45, 7.566, 16.77], [2.124, 2.42, 23.831], [1.976, 7.134, 14.411], [9.957, 4.169, 22.734], [10.014, 9.304, 18.481], [7.366, 5.922, 23.818], [2.124, 9.422, 23.832], [8.842, 9.42, 22.435], [7.699, 5.986, 18.551], [10.206, 7.692, 20.611], [6.117, 2.42, 22.229], [1.016, 2.374, 20.116], [6.586, 0.799, 16.681], [4.998, 5.917, 18.629], [7.365, 2.419, 23.818], [3.273, 7.672, 24.248], [4.704, 4.174, 22.712], [5.93, 2.8, 16.868], [6.333, 5.937, 20.162], [0.87, 2.416, 22.25], [3.588, 2.423, 22.433], [8.866, 7.656, 19.091], [3.686, 4.094, 18.98], [4.296, 3.899, 16.894], [4.703, 7.675, 22.71], [4.705, 0.674, 22.712], [7.472, 9.032, 18.366], [0.829, 7.673, 24.209], [8.512, 4.169, 24.25], [10.138, 2.575, 18.567], [9.958, 7.672, 22.734], [10.199, 4.226, 20.576], [7.428, 0.708, 19.892], [2.455, 2.416, 18.51], [0.829, 0.673, 24.209], [8.515, 0.668, 24.25], [10.239, 0.696, 20.554], [8.843, 5.921, 22.44], [3.272, 4.173, 24.247], [2.274, 0.677, 20.405], [4.169, 8.017, 13.403], [7.492, 2.933, 18.142], [1.487, 1.52, 16.282], [6.323, 7.491, 16.563], [9.49, 1.462, 16.006], [2.013, 9.997, 18.216], [8.622, 0.688, 18.007], [7.481, 7.681, 20.525], [3.994, 0.618, 16.656], [0.766, 8.436, 16.34], [7.22, -0.316, 11.714], [7.544, 4.146, 20.392], [2.515, 5.283, 15.942], [5.53, 9.608, 14.798], [6.955, 3.899, 15.443], [9.022, 2.849, 14.516], [2.686, 2.676, 12.575]]}, "notes_on_the_results": {"known_limit": "Where our DFT code holds a lanthanide's 4f shell in the core, it uses pslibrary's PAW files with an added f projector. That projector was set by agreement with VASP, so a repeat in VASP isn't wholly independent. "}, "run_times": ["melt and quench of 2 cells with the learned potential PET-MAD, 64 runs (161 atoms): 2,192 to 5,043 s each on 4 vCPUs (AMD EPYC, Intel Xeon).", "r²SCAN relaxation in our DFT code, 128 runs (161 atoms): 113 to 1,314 s each on 16 vCPUs (AMD EPYC, Intel Xeon).", "HSE06 single point in our DFT code, 4 runs (161 atoms): 537 to 1,134 s each on 16 vCPUs (AMD EPYC, Intel Xeon)."]}